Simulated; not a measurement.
{"formula": "VNi4Pt", "space_group": "P2_1/m", "property": "electric field gradients and quadrupole couplings", "method": {"name": "r²SCAN", "program": "our DFT code", "known_error": "These runs use our DFT code's usual PAW data, as the ground state did."}, "notes": ["The gradients are for atoms at rest. Vzz is the tensor's principal value of largest size. A coupling is the size of eQVzz/h, for the isotope's tabulated quadrupole moment Q (Stone, IAEA, INDC(NDS)-0833, 2021). A site's number counts its element's sites in the structure's order.", "Spin–orbit coupling is left out, which can move the gradients at and beside Pt. In our tests it moved some heavy elements' by next to nothing, and Bi's in Bi₂Se₃ by over half.", "We haven't compared a gradient at Pt with measurement, so the known error doesn't cover it.", "The gradients are those of the magnetic state, whose order, uneven filling of the orbitals or slight distortion can give a site a gradient or an asymmetry that the structure's symmetry forbids. Where it makes a site's atoms differ, the largest is given. An NQR line leaves out the hyperfine field of that order, which would split it.", "The remaining notes are on the crystal's structure and ground state.", "r²SCAN can give a metal moments that are too large, or that the real one lacks, and can choose the wrong order."], "caution": "Some of these results are doubtful; see the notes after them.", "values": {"sites": {"V": {"Vzz_1e21_V_per_m2": -1.22, "asymmetry": 0.29, "isotope": "51V", "quadrupole_coupling_size_MHz": 1.53, "highest_NQR_line_MHz": 0.326}, "Ni1": {"Vzz_1e21_V_per_m2": 2.04, "asymmetry": 0.98, "isotope": "61Ni", "quadrupole_coupling_size_MHz": 7.99, "highest_NQR_line_MHz": 4.59}, "Ni2": {"Vzz_1e21_V_per_m2": -1.06, "asymmetry": 0.19, "isotope": "61Ni", "quadrupole_coupling_size_MHz": 4.15, "highest_NQR_line_MHz": 2.09}, "Ni3": {"Vzz_1e21_V_per_m2": -1.25, "asymmetry": 0.74, "isotope": "61Ni", "quadrupole_coupling_size_MHz": 4.89, "highest_NQR_line_MHz": 2.66}, "Ni4": {"Vzz_1e21_V_per_m2": -1.68, "asymmetry": 0.33, "isotope": "61Ni", "quadrupole_coupling_size_MHz": 6.59, "highest_NQR_line_MHz": 3.36}, "Pt": {"Vzz_1e21_V_per_m2": -11.5, "asymmetry": 0.64, "Vzz_axis": "along c"}}}, "structure": {"cell": {"a": 5.735, "b": 3.545, "c": 7.254, "beta": 108.67}, "sites": [["V", "2e", 0.1752, 0.25, 0.2976], ["Ni", "2e", 0.4861, 0.25, 0.1265], ["Ni", "2e", 0.4994, 0.25, 0.6235], ["Ni", "2e", 0.8257, 0.25, 0.4651], ["Ni", "2e", 0.8333, 0.25, 0.9512], ["Pt", "2e", 0.1675, 0.25, 0.7906]], "relaxed_in": "r²SCAN", "starting_structure": "a calculated one from the Alexandria database"}, "ground_state": {"method": "r²SCAN", "program": "our DFT code", "energy_above_hull_meV_per_atom": 54, "magnetic_order": "ferromagnetic"}, "notes_on_the_results": {"notes": ["By Löwdin's projections in our DFT code, Pt's d orbitals hold 9.00 electrons, and dxy + dx²−y² − (dxz + dyz)/2 − dz² is −0.04, with z along the axis of Vzz. These counts move charge from anions to cations, so they compare only between sites with like neighbours, and to about 0.03 electron. A positive imbalance makes Vzz more positive, but uneven p orbitals, which aren't counted, often outweigh it.", "The gradient at Pt is what is left of large parts that cancel.", "The gradient at Ni1, Ni2, Ni3 and Ni4 is less sure than the known error says. In our repeats of gradients over 0.3 × 10²¹ V/m² that passed our other checks, our DFT code's and VASP's sizes differed by over a quarter at 17 of 48 sites of Ni, against 4% of the sites of most other elements.", "At V, Ni1, Ni2, Ni3 and Ni4, a coarser mesh of k-points may change the gradient by up to a quarter, or by 0.04 × 10²¹ V/m² where it is small.", "Where the asymmetry is near 1, Vzz's sign and axis say little."]}, "run_times": {"this_property": ["Our DFT code, r²SCAN single point with electric field gradients (12 atoms, 1,296 k-points, spin-polarised): 4.9 min on 16 vCPUs (Intel Xeon).", "Our DFT code, r²SCAN single point with electric field gradients on a coarser k-mesh as a check (12 atoms, 616 k-points, spin-polarised): 2.1 min on 16 vCPUs (Intel Xeon).", "Our DFT code, r²SCAN single point (12 atoms, 672 k-points, spin-polarised): 2.4 min on 16 vCPUs (AMD EPYC).", "Together these used 2.5 vCPU-hours."]}}